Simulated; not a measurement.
{"material": "amorphous B₈₀N₁₅H₅ at 2.485 g/cm³", "family": "covalent amorphous films", "design": {"base": "B", "second": "H", "second_percent": 5, "third": "N", "third_percent": 15, "fourth": null, "fourth_percent": 0, "packing": 92}, "nominal_atomic_percent": {"B": 80.0, "H": 5.0, "N": 15.0}, "method": "One cell of this glass, which learned potentials quenched from the melt and DFT then relaxed. One cell's values scatter about the glass's. Springs hindered gas molecules from forming while it was hot, and where there is Si they also hinder any O from bonding to C or H. The density is an input. So fast a quench leaves far more dangling bonds than a real film has, and the composition may really crystallise or unmix. VASP then calculated the cells in r²SCAN+rVV10 at one k-point, without spin. A cell counts as relaxed if no force is over 0.15 eV/Å. A learned potential proposes how the ions follow a strain or a field, and directions in which it slides are pinned. That can leave one cell's modulus a fifth too high. The moduli are Voigt's averages, an upper bound. Neighbours are counted within 0.4 Å of the sum of their covalent radii but not across four-membered rings, and their means are over the atoms other than hydrogen. The mean bond length averages each kind of bond's median, and leaves out bonds to hydrogen. The formation energy is from the elements' crystals and molecules, whose runs had their own cutoff and k-meshes, with no correction. The electrons' responses are plain r²SCAN's. The spectrum is of independent electrons on a finer mesh, with the empty bands raised by HSE06's shift. The index is at 633 nm, from ε∞ in a finite field, with that spectrum's dispersion. A defect's absorption can pull a cell's index below √ε∞.", "check_against_measurements": {"summary": "Against measurements on deposited films, at their measured densities, this method's mean error, and its root-mean-square error in a change, were: Young's modulus 15% high and 31% (9 cases, and 4 with no value); index 31% high and 76% (10 cases, and 7 with no value); dielectric constant κ 4% low and 23% (13 cases, and 1 with no value). Over amorphous materials of all sorts, they were 1% high and 2% for 50 bond lengths, and 1% high and 13% for 53 coordination numbers. The index did no better than predicting no change. No formation energy or thermal conductivity was compared.", "properties": {"Young's modulus": {"bar": "missed, with an error in a change of 31%, against a bar of 22% and 143% for predicting no change", "least_change_taken_as_resolved": "37%"}, "dielectric constant κ": {"bar": "missed, with an error in a change of 23%, against a bar of 15% and 40% for predicting no change", "least_change_taken_as_resolved": "27%"}, "mean bond length": {"bar": "missed, with an error in a change of 2.7% among films, against a bar of 2% and 22% for predicting no change", "least_change_taken_as_resolved": "4%"}, "mean coordination number": {"bar": "missed, with an error in a change of 13% (15% among films), against a bar of 10% and 69% for predicting no change", "least_change_taken_as_resolved": "17%"}}, "failed": {"refractive index": "an error in a change of 76%, against a bar of 3.5% and 18% for predicting no change"}}, "atoms_in_the_cell": {"B": 83, "H": 6, "N": 15}, "density_g_per_cm3": 2.485, "youngs_modulus_gpa": 322.715, "mean_coordination": 5.102, "mean_bond_length_angstrom": 1.725, "formation_energy_ev_per_atom": -0.04, "pressure_gpa": 2.416, "bulk_modulus_gpa": 181.223, "shear_modulus_gpa": 134.106, "hse06_gap_between_levels_at_gamma_ev": 0.522, "failures": ["It gave no response to a field. The electrons didn't reach self-consistency."], "structure_from_the_learned_potential": {"cubic_cell_side_angstrom": 9.061, "positions_angstrom": {"B": [[8.232, 4.944, 2.492], [0.576, 4.354, 6.282], [7.227, 1.471, 2.769], [0.233, 1.568, 2.83], [6.501, 3.636, 0.683], [4.395, 0.944, 8.092], [1.582, 2.577, 2.392], [3.252, 5.733, 5.293], [7.046, 0.909, 4.418], [2.537, 0.448, 6.107], [7.005, 8.921, 7.63], [8.605, 8.974, 6.964], [1.238, 4.576, 3.842], [0.281, 3.053, 3.811], [8.46, 4.887, 9.041], [0.562, 2.737, 5.73], [7.061, 2.04, 0.473], [1.689, 8.976, 0.129], [3.977, 0.475, 3.525], [7.857, 7.521, 7.693], [5.263, 4.056, 2.804], [3.357, 7.125, 8.031], [5.396, 0.107, 6.644], [0.193, 7.99, 2.615], [4.543, 2.623, 5.437], [1.677, 3.987, 8.421], [1.366, 4.081, 1.497], [6.716, 3.138, 3.503], [2.826, 7.905, 5.539], [6.136, 6.298, 6.752], [1.273, 1.538, 8.604], [8.271, 1.205, 1.438], [6.983, 7.941, 0.186], [5.81, 5.85, 8.43], [4.164, 2.985, 2.077], [8.912, 2.348, 0.214], [7.962, 5.102, 4.58], [6.253, 2.392, 5.096], [4.764, 7.768, 0.834], [4.456, 1.347, 2.052], [8.531, 0.171, 5.286], [1.554, 1.857, 6.778], [0.765, 6.619, 5.122], [6.657, 2.994, 8.163], [3.441, 7.83, 3.651], [4.698, 0.398, 0.682], [1.345, 6.676, 2.322], [6.095, 0.918, 8.609], [7.723, 7.471, 3.217], [8.996, 7.835, 4.342], [8.835, 6.55, 8.706], [3.728, 2.471, 7.85], [5.235, 1.037, 5.23], [6.473, 3.367, 6.47], [4.565, 3.656, 6.913], [3.398, 8.587, 8.897], [5.944, 2.58, 2.01], [7.928, 8.475, 1.553], [3.501, 1.438, 4.848], [1.147, 0.276, 7.434], [4.472, 6.052, 7.416], [6.54, 7.88, 6.194], [0.696, 7.821, 8.048], [5.38, 3.777, 4.434], [0.771, 0.209, 3.889], [2.38, 0.111, 4.384], [5.13, 4.125, 8.682], [3.743, 8.676, 7.133], [3.878, 3.899, 0.735], [7.504, 5.674, 7.697], [7.107, 5.018, 6.043], [4.81, 7.503, 6.211], [3.782, 3.476, 3.841], [5.056, 8.762, 2.364], [3.083, 2.038, 3.017], [7.233, 8.258, 4.68], [5.459, 4.737, 5.777], [7.899, 4.017, 7.182], [8.934, 1.587, 4.564], [0.895, 1.33, 1.198], [0.555, 7.746, 0.917], [1.852, 6.368, 7.343], [6.604, 8.83, 3.052]], "H": [[2.455, 3.942, 5.177], [6.485, 5.809, 3.267], [2.636, 5.565, 0.397], [6.884, 5.616, 1.103], [3.285, 6.049, 2.668], [5.25, 5.175, 2.377]], "N": [[4.038, 7.089, 4.919], [0.386, 3.781, 0.239], [2.027, 6.706, 5.84], [1.458, 4.929, 7.312], [7.483, 6.008, 3.321], [5.844, 6.976, 0.344], [7.479, 4.776, 1.133], [4.095, 5.054, 6.385], [8.037, 3.855, 3.571], [0.359, 5.258, 5.01], [0.795, 5.209, 2.464], [2.554, 4.556, 0.578], [2.242, 2.599, 8.004], [2.725, 4.528, 4.362], [2.706, 6.875, 2.772]]}}, "structure_relaxed_by_dft": {"cubic_cell_side_angstrom": 9.061, "positions_angstrom": {"B": [[8.242, 4.947, 2.479], [0.618, 4.354, 6.258], [7.251, 1.33, 2.684], [0.244, 1.548, 2.92], [6.565, 3.605, 0.685], [4.408, 0.94, 8.075], [1.55, 2.604, 2.41], [3.28, 5.716, 5.212], [7.047, 0.932, 4.4], [2.585, 0.561, 6.03], [6.956, 8.927, 7.557], [8.506, 0.142, 7.041], [1.239, 4.565, 3.843], [0.306, 3.048, 3.787], [8.464, 4.954, 9.003], [0.621, 2.777, 5.721], [7.112, 2.011, 0.522], [1.763, 0.059, 0.131], [3.931, 0.486, 3.455], [7.379, 7.264, 7.674], [5.329, 3.991, 2.753], [3.362, 7.138, 7.959], [5.356, 0.061, 6.58], [0.291, 7.932, 2.695], [4.585, 2.621, 5.431], [1.71, 4.045, 8.414], [1.367, 4.107, 1.487], [6.758, 3.054, 3.491], [2.859, 7.947, 5.559], [6.19, 6.223, 6.863], [1.305, 1.654, 8.575], [8.342, 1.151, 1.378], [6.965, 7.627, 0.342], [5.406, 5.747, 8.519], [4.197, 2.953, 2.061], [8.973, 2.409, 0.228], [7.954, 5.06, 4.567], [6.274, 2.34, 5.109], [4.734, 7.775, 0.86], [4.46, 1.325, 2.011], [8.466, 0.249, 5.338], [1.588, 1.829, 6.756], [0.739, 6.647, 5.148], [6.64, 2.879, 8.183], [3.494, 7.833, 3.583], [4.755, 0.397, 0.656], [1.344, 6.647, 2.529], [6.151, 0.938, 8.592], [7.747, 7.458, 3.284], [8.958, 7.886, 4.434], [8.699, 6.644, 8.513], [3.746, 2.489, 7.824], [5.204, 1.028, 5.202], [6.509, 3.278, 6.5], [4.562, 3.684, 6.91], [3.397, 8.588, 8.898], [5.997, 2.533, 1.988], [7.798, 8.321, 1.692], [3.522, 1.479, 4.755], [1.041, 0.317, 7.539], [4.494, 6.154, 7.247], [6.476, 7.831, 6.219], [0.507, 8.108, 8.509], [5.411, 3.734, 4.385], [0.775, 0.22, 3.929], [2.391, 0.109, 4.363], [5.156, 4.007, 8.648], [3.7, 8.741, 7.1], [3.894, 3.865, 0.737], [7.704, 5.588, 7.538], [7.093, 4.935, 6.013], [4.725, 7.503, 6.193], [3.787, 3.397, 3.848], [5.054, 8.74, 2.385], [3.074, 2.044, 2.97], [7.243, 8.255, 4.743], [5.464, 4.705, 5.704], [7.96, 3.962, 7.152], [9.056, 1.605, 4.656], [0.957, 1.342, 1.233], [0.342, 8.783, 1.107], [2.045, 6.269, 7.245], [6.59, 8.763, 3.086]], "H": [[2.441, 3.952, 5.18], [6.494, 5.798, 3.262], [2.697, 5.59, 0.441], [6.84, 5.581, 1.13], [3.327, 6.001, 2.618], [5.303, 5.108, 2.323]], "N": [[4.052, 7.091, 4.852], [0.418, 3.87, 0.227], [2.032, 6.736, 5.808], [1.504, 4.962, 7.299], [7.494, 5.983, 3.339], [5.706, 6.807, 0.477], [7.479, 4.777, 1.108], [4.12, 5.056, 6.311], [8.054, 3.814, 3.539], [0.361, 5.263, 4.991], [0.794, 5.216, 2.454], [2.596, 4.577, 0.585], [2.265, 2.651, 7.984], [2.731, 4.512, 4.346], [2.747, 6.831, 2.73]]}}, "run_times": ["melt and quenches on learned NEPs in LAMMPS, and an anneal on PET-MAD-S 1.6, 6 runs (102 to 106 atoms): 6,158 to 8,318 s each on 4 vCPUs (AMD EPYC).", "r²SCAN+rVV10 relaxation in VASP, 6 runs (102 to 106 atoms): 520 to 924 s each on 16 vCPUs (AMD EPYC, Intel Xeon).", "r²SCAN response to a field in VASP, with no result, 2 runs: 1,377 to 2,545 s each on 16 vCPUs (Intel Xeon).", "r²SCAN+rVV10 elastic constants in VASP, 5 runs (102 to 104 atoms): 440 to 1,551 s each on 16 vCPUs (AMD EPYC, Intel Xeon).", "HSE06 levels in VASP, 4 runs (102 to 104 atoms): 33 to 65 s each on 16 vCPUs (AMD EPYC, Intel Xeon).", "r²SCAN optical spectrum in VASP, 4 runs (102 to 104 atoms): 134 to 376 s each on 16 vCPUs (AMD EPYC, Intel Xeon).", "r²SCAN response to a field in VASP, 2 runs (102 to 104 atoms): 777 to 1,132 s each on 16 vCPUs (AMD EPYC).", "r²SCAN+rVV10 force constants in VASP, 2 runs (102 to 104 atoms): 578 to 610 s each on 16 vCPUs (AMD EPYC).", "r²SCAN+rVV10 elastic constants in VASP, with no result: 331 s on 16 vCPUs (Intel Xeon)."]}